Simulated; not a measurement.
{"material": "amorphous Al₆₁Si₂₁Ti₁₈ oxide", "family": "silicate glasses and oxynitrides", "design": {"base": "Al", "second": "Ti", "second_percent": 18, "third": "Si", "third_percent": 21, "fourth": null, "fourth_percent": 0, "nitrogen": 0}, "nominal_atomic_percent": {"Al": 22.63, "O": 62.89, "Si": 7.79, "Ti": 6.68}, "method": "One cell of this glass, which learned potentials quenched from the melt and DFT then relaxed. One cell's values scatter about the glass's. Springs kept the hot anions from pairing. So fast a quench leaves more disorder than a real glass has, and the composition may really crystallise or unmix. VASP then calculated the cells in r²SCAN+rVV10 at one k-point, without spin. A cell counts as relaxed if no force is over 0.15 eV/Å. A learned potential proposes how the ions follow a strain or a field, and directions in which it slides are pinned. That can leave one cell's modulus a fifth too high. The moduli are Voigt's averages, an upper bound. Neighbours are counted within 1.32 times the cation's usual distance to its three nearest anions, and their means are over the cations. The mean bond length averages each kind of bond's median. The formation energy is from the elements' crystals and molecules, whose runs had their own cutoff and k-meshes, with no correction. The electrons' responses are plain r²SCAN's. The spectrum is of independent electrons on a finer mesh, with the empty bands raised by HSE06's shift. Tauc's line is fitted where α is 30,000 to 200,000 per cm, and no gap is given where it ends well below the cells' lowest transitions. The index is at 633 nm, from ε∞ in a finite field, with that spectrum's dispersion.", "check_against_measurements": {"summary": "Against measurements on dense films and bulk glasses of oxides and oxynitrides, this method's mean error, and its root-mean-square error in a change, were: density 1% low and 5% (45 cases); Young's modulus 18% low and 21% (29 cases); index 1% high and 3% (34 cases); dielectric constant κ 3% low and 37% (76 cases); Tauc gap 13% low and 23% (31 cases, and 1 with no value). Over amorphous materials of all sorts, they were 1% high and 2% for 50 bond lengths, and 1% high and 13% for 53 coordination numbers. No formation energy or thermal conductivity was compared.", "properties": {"density": {"bar": "met", "least_change_taken_as_resolved": "12%"}, "Young's modulus": {"bar": "missed, with an error in a change of 21% (23% among films), against a bar of 11% and 64% for predicting no change", "least_change_taken_as_resolved": "26%"}, "refractive index": {"bar": "missed, with an error in a change of 4.1% among films, against a bar of 3.5% and 19% for predicting no change", "least_change_taken_as_resolved": "7%"}, "dielectric constant κ": {"bar": "missed, with an error in a change of 37% (45% among films), against a bar of 15% and 90% for predicting no change", "least_change_taken_as_resolved": "45%"}, "Tauc gap": {"bar": "missed, with an error in a change of 23%, against a bar of 9% and 39% for predicting no change", "least_change_taken_as_resolved": "26%"}, "mean bond length": {"bar": "missed, with an error in a change of 2.7% among films, against a bar of 2% and 22% for predicting no change", "least_change_taken_as_resolved": "4%"}, "mean coordination number": {"bar": "missed, with an error in a change of 13% (15% among films), against a bar of 10% and 69% for predicting no change", "least_change_taken_as_resolved": "17%"}}}, "atoms_in_the_cell": {"Al": 24, "O": 64, "Si": 8, "Ti": 6}, "density_g_per_cm3": 2.991, "youngs_modulus_gpa": 107.6, "mean_coordination": 4.395, "mean_bond_length_angstrom": 1.787, "formation_energy_ev_per_atom": -3.136, "static_dielectric_constant": 8.672, "refractive_index": 1.732, "tauc_gap_ev": 4.332, "bulk_modulus_gpa": 74.391, "shear_modulus_gpa": 42.735, "electronic_dielectric_constant": 2.926, "hse06_gap_between_levels_at_gamma_ev": 4.174, "failures": [], "structure_from_the_learned_potential": {"cubic_cell_side_angstrom": 10.678, "positions_angstrom": {"Al": [[7.784, 1.845, 9.474], [0.306, 3.661, 6.768], [6.672, 5.491, 8.606], [2.064, 10.063, 3.83], [4.048, 8.706, 4.825], [4.602, 1.388, 9.387], [5.144, 8.273, 7.716], [10.181, 7.564, 8.639], [5.288, 2.168, 1.046], [1.468, 7.561, 6.184], [5.265, 0.598, 3.763], [6.404, 9.694, 10.098], [3.005, 3.597, 9.904], [2.053, 9.338, 8.434], [0.088, 2.35, 10.636], [3.309, 4.032, 2.429], [9.459, 3.639, 4.141], [2.23, 7.806, 2.055], [8.265, 9.705, 8.058], [8.578, 4.499, 0.178], [5.806, 0.158, 6.382], [3.705, 8.873, 10.308], [0.883, 10.492, 0.614], [4.506, 6.429, 3.471]], "O": [[0.399, 6.35, 9.553], [9.518, 2.562, 2.754], [6.119, 5.039, 3.969], [9.852, 10.354, 7.692], [0.945, 8.163, 7.787], [7.899, 6.358, 5.539], [4.83, 9.338, 6.327], [3.491, 2.598, 8.47], [7.144, 9.149, 0.91], [10.129, 5.023, 0.945], [10.622, 6.964, 5.599], [6.837, 4.493, 7.096], [5.803, 6.648, 7.504], [1.617, 4.644, 7.084], [9.029, 2.797, 10.429], [2.849, 7.373, 0.456], [6.43, 10.073, 4.33], [9.384, 8.526, 9.857], [8.127, 5.483, 9.524], [3.616, 7.915, 3.121], [8.718, 8.637, 4.874], [5.182, 7.806, 10.374], [7.779, 0.102, 9.504], [3.278, 5.27, 3.574], [0.729, 1.444, 1.368], [9.715, 5.248, 3.565], [2.427, 2.736, 3.12], [5.682, 1.035, 2.206], [0.384, 3.22, 4.958], [8.905, 7.867, 7.416], [1.198, 3.664, 10.197], [1.007, 0.809, 4.063], [7.947, 2.356, 7.843], [0.152, 2.199, 7.605], [0.272, 0.816, 9.759], [3.778, 10.356, 3.991], [5.144, 7.195, 4.937], [3.616, 8.586, 8.544], [5.07, 3.604, 2.082], [3.746, 2.216, 0.16], [8.912, 0.311, 4.028], [2.034, 9.645, 10.225], [2.969, 6.743, 6.626], [2.16, 8.788, 5.096], [5.255, 1.535, 5.324], [1.61, 9.478, 2.196], [7.562, 10.42, 6.461], [3.054, 4.747, 0.783], [5.534, 5.052, 9.887], [5.379, 6.119, 1.871], [3.128, 5.297, 9.048], [8.196, 3.165, 5.229], [2.622, 2.164, 5.733], [6.578, 8.997, 8.459], [9.884, 10.196, 1.412], [5.171, 1.074, 7.732], [4.224, 4.384, 6.637], [9.483, 4.469, 7.015], [6.17, 2.124, 10.179], [7.527, 4.452, 1.59], [4.756, 10.401, 10.202], [1.777, 0.15, 7.674], [0.986, 6.524, 2.003], [9.138, 7.302, 1.975]], "Si": [[8.175, 3.544, 6.802], [10.091, 6.049, 2.267], [1.667, 2.311, 4.445], [9.112, 7.408, 5.842], [0.317, 0.708, 8.081], [3.02, 5.306, 7.365], [7.945, 10.042, 4.882], [6.203, 4.763, 2.374]], "Ti": [[1.233, 5.538, 0.121], [6.241, 5.829, 5.734], [10.105, 0.933, 2.793], [4.119, 2.505, 6.676], [4.515, 6.177, 0.094], [8.831, 8.752, 0.885]]}}, "structure_relaxed_by_dft": {"cubic_cell_side_angstrom": 10.662, "positions_angstrom": {"Al": [[7.771, 1.826, 9.469], [0.311, 3.665, 6.763], [6.669, 5.487, 8.606], [2.052, 10.059, 3.828], [4.039, 8.7, 4.814], [4.597, 1.39, 9.361], [5.126, 8.255, 7.694], [10.152, 7.538, 8.628], [5.277, 2.164, 1.039], [1.455, 7.543, 6.165], [5.257, 0.607, 3.749], [6.384, 9.649, 10.081], [3.003, 3.599, 9.879], [2.044, 9.308, 8.421], [0.091, 2.347, 10.609], [3.299, 4.045, 2.422], [9.44, 3.631, 4.141], [2.241, 7.797, 2.064], [8.252, 9.684, 8.049], [8.572, 4.487, 0.177], [5.803, 0.158, 6.36], [3.697, 8.863, 10.3], [0.882, 10.473, 0.615], [4.52, 6.432, 3.468]], "O": [[0.401, 6.339, 9.543], [9.483, 2.565, 2.743], [6.089, 5.027, 3.963], [9.838, 10.334, 7.669], [0.932, 8.138, 7.771], [7.869, 6.31, 5.541], [4.818, 9.329, 6.314], [3.509, 2.618, 8.446], [7.118, 9.125, 0.921], [10.121, 5.008, 0.953], [10.596, 6.934, 5.59], [6.823, 4.474, 7.115], [5.778, 6.623, 7.508], [1.633, 4.632, 7.078], [9.018, 2.787, 10.41], [2.859, 7.367, 0.465], [6.418, 10.069, 4.331], [9.366, 8.516, 9.841], [8.136, 5.495, 9.514], [3.634, 7.922, 3.119], [8.675, 8.597, 4.865], [5.187, 7.799, 10.358], [7.764, 0.084, 9.501], [3.265, 5.295, 3.555], [0.73, 1.447, 1.367], [9.709, 5.238, 3.572], [2.409, 2.756, 3.114], [5.686, 1.025, 2.189], [0.377, 3.219, 4.96], [8.879, 7.846, 7.407], [1.194, 3.663, 10.167], [1.002, 0.82, 4.063], [7.939, 2.333, 7.837], [0.168, 2.198, 7.588], [0.272, 0.81, 9.742], [3.766, 10.361, 3.988], [5.138, 7.183, 4.95], [3.608, 8.564, 8.536], [5.053, 3.601, 2.07], [3.738, 2.217, 0.152], [8.92, 0.307, 4.041], [2.022, 9.619, 10.209], [2.966, 6.747, 6.61], [2.146, 8.779, 5.085], [5.263, 1.55, 5.307], [1.604, 9.466, 2.196], [7.554, 10.4, 6.459], [3.046, 4.749, 0.773], [5.545, 5.028, 9.888], [5.376, 6.119, 1.861], [3.152, 5.299, 9.027], [8.176, 3.163, 5.228], [2.636, 2.169, 5.723], [6.562, 8.974, 8.435], [9.865, 10.186, 1.408], [5.166, 1.077, 7.707], [4.244, 4.402, 6.603], [9.469, 4.462, 7.024], [6.16, 2.127, 10.16], [7.521, 4.448, 1.585], [4.746, 10.387, 10.178], [1.785, 0.141, 7.661], [0.985, 6.525, 1.999], [9.12, 7.287, 1.96]], "Si": [[8.162, 3.531, 6.807], [10.078, 6.04, 2.271], [1.664, 2.316, 4.446], [9.077, 7.369, 5.834], [0.32, 0.704, 8.062], [3.034, 5.308, 7.345], [7.938, 10.021, 4.882], [6.192, 4.755, 2.365]], "Ti": [[1.227, 5.53, 0.132], [6.199, 5.788, 5.741], [10.08, 0.94, 2.781], [4.143, 2.51, 6.657], [4.512, 6.169, 0.077], [8.808, 8.746, 0.883]]}}, "run_times": ["melt and quench on the learned potential PET-MAD-S 1.6 (with VASP's single points, to correct its pressure), 6 runs (97 to 102 atoms): 5,914 to 6,830 s each on 4 vCPUs (AMD EPYC).", "r²SCAN+rVV10 relaxation in VASP, 6 runs (97 to 102 atoms): 460 to 1,266 s each on 16 vCPUs (AMD EPYC).", "r²SCAN response to a field in VASP, 4 runs (97 to 102 atoms): 921 to 1,720 s each on 16 vCPUs (AMD EPYC, Intel Xeon).", "r²SCAN+rVV10 force constants in VASP, 4 runs (97 to 102 atoms): 472 to 968 s each on 16 vCPUs (AMD EPYC, Intel Xeon).", "r²SCAN+rVV10 elastic constants in VASP, 6 runs (97 to 102 atoms): 925 to 1,342 s each on 16 vCPUs (AMD EPYC).", "HSE06 levels in VASP, 4 runs (97 to 102 atoms): 122 to 226 s each on 16 vCPUs (AMD EPYC).", "r²SCAN optical spectrum in VASP, 4 runs (97 to 102 atoms): 384 to 673 s each on 16 vCPUs (AMD EPYC)."]}